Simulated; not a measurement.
{"series": "Core levels after adsorption of HfI4 on the close-packed faces of bare metals", "what_changes": "the metal", "about": "These values are gathered from the members' own records, and the series may have further members that aren't given here. A pair of members is compared in the methods that have both. The methods disagree on it if two put it in opposite orders, each by more than any stated margin, and it's otherwise too close to tell if one is within that margin. Signs are counted likewise. A percentage is null where the mean size is within the margin. Agreement between methods doesn't show that they're right.", "quantities": [{"quantity": "Hf 4f7/2 binding energy from the Fermi level, in eV", "methods_and_checks": ["Plane-wave PAW DFT in VASP 6.6.1, as the difference of total energies with and without a core hole, corrected on a surface for the hole's periodic images. Each functional takes the same structure, which r²SCAN+rVV10 in our DFT code relaxed, mostly from a learned potential's proposal. Each element's binding energies are tied to one measured line, so the functionals' agreement on their size shows little, and it's their changes between members that test them. The runs have a frozen core, and on our test molecules r²SCAN's 2p shifts of Al, Si, P and S were on average 6 to 7% larger than all-electron PySCF's, by up to 0.6 eV, and some metals' were off by as large a share or more. A small shift whose initial- and final-state parts nearly cancel can be off by a larger one. A member with unlike atoms of an element gives the sort that its note names. Unless the quantity names an element, that atom can be of another element from one member to the next, as the one that binds comes first. Outside metals each face has its own zero, its vacuum level, so a change of binding energy between faces includes that of their potentials, and spectra wouldn't show it as it stands. Members can differ in their site and coverage, and their own records have the known errors."], "members": [{"member": "bare Co(0001)", "note": "4f7/2 of Hf in HfI4, bonded to 4 I, and to 3 Co of the surface; its own record has a doubt; its sort is unchecked against measurements", "r²SCAN": 15.48, "RPBE": 15.36, "PBEsol": 15.33}, {"member": "bare Cu(111)", "note": "4f7/2 of Hf in HfI4, bonded to 4 I, and to 4 Cu of the surface; its sort is unchecked against measurements", "r²SCAN": 15.83, "RPBE": 15.68, "PBEsol": 15.64}, {"member": "bare Mo(110)", "note": "4f7/2 of Hf in HfI4, bonded to 4 I, and to 4 Mo of the surface; its own record has a doubt; its sort is unchecked against measurements", "r²SCAN": 15.1, "RPBE": 15.04, "PBEsol": 15.01}, {"member": "bare Ru(0001)", "note": "4f7/2 of Hf in HfI4, bonded to 4 I, and to 3 Ru of the surface; its own record has a doubt; its sort is unchecked against measurements", "r²SCAN": 15.11, "RPBE": 15.03, "PBEsol": 15.0}, {"member": "bare W(110)", "note": "4f7/2 of Hf in HfI4, bonded to 4 I, and to 4 W of the surface; its own record has a doubt; its sort is unchecked against measurements", "r²SCAN": 15.01, "RPBE": 14.94, "PBEsol": 14.93}, {"member": "bare Ir(111)", "note": "4f7/2 of Hf in HfI4, bonded to 4 I, and to 4 Ir of the surface; its own record has a doubt; its sort is unchecked against measurements", "r²SCAN": 15.49, "RPBE": 15.36, "PBEsol": 15.31}], "agreement": {"margin": 0.1, "all methods": {"on_each_member's_sign": {"agree": 6, "disagree": 0}, "on_each_pair's_order": {"agree": 11, "disagree": 0, "too_close_to_tell": 4}}, "RPBE against r²SCAN": {"on_each_member's_sign": {"agree": 6, "disagree": 0}, "on_each_pair's_order": {"agree": 11, "disagree": 0, "too_close_to_tell": 4}, "mean_difference": -0.102, "mean_absolute_difference_as_percent_of_the_mean_size": 0.7, "mean_absolute_difference_in_changes_between_members_as_percent_of_their_mean_size": 11.9}, "PBEsol against r²SCAN": {"on_each_member's_sign": {"agree": 6, "disagree": 0}, "on_each_pair's_order": {"agree": 11, "disagree": 0, "too_close_to_tell": 4}, "mean_difference": -0.133, "mean_absolute_difference_as_percent_of_the_mean_size": 0.9, "mean_absolute_difference_in_changes_between_members_as_percent_of_their_mean_size": 15.2}}}, {"quantity": "shift from free HfI4's Hf bonded to 4 I, in eV", "methods_and_checks": ["Plane-wave PAW DFT in VASP 6.6.1, as the difference of total energies with and without a core hole, corrected on a surface for the hole's periodic images. Each functional takes the same structure, which r²SCAN+rVV10 in our DFT code relaxed, mostly from a learned potential's proposal. Each element's binding energies are tied to one measured line, so the functionals' agreement on their size shows little, and it's their changes between members that test them. The runs have a frozen core, and on our test molecules r²SCAN's 2p shifts of Al, Si, P and S were on average 6 to 7% larger than all-electron PySCF's, by up to 0.6 eV, and some metals' were off by as large a share or more. A small shift whose initial- and final-state parts nearly cancel can be off by a larger one. A member with unlike atoms of an element gives the sort that its note names. Unless the quantity names an element, that atom can be of another element from one member to the next, as the one that binds comes first. Outside metals each face has its own zero, its vacuum level, so a change of binding energy between faces includes that of their potentials, and spectra wouldn't show it as it stands. Members can differ in their site and coverage, and their own records have the known errors."], "members": [{"member": "bare Co(0001)", "note": "4f7/2 of Hf in HfI4, bonded to 4 I, and to 3 Co of the surface; counted from free HfI4's Hf bonded to 4 I; its own record has a doubt; its sort is unchecked against measurements", "r²SCAN": -2.8, "RPBE": -2.77, "PBEsol": -2.52}, {"member": "bare Cu(111)", "note": "4f7/2 of Hf in HfI4, bonded to 4 I, and to 4 Cu of the surface; counted from free HfI4's Hf bonded to 4 I; its sort is unchecked against measurements", "r²SCAN": -2.61, "RPBE": -2.63, "PBEsol": -2.39}, {"member": "bare Mo(110)", "note": "4f7/2 of Hf in HfI4, bonded to 4 I, and to 4 Mo of the surface; counted from free HfI4's Hf bonded to 4 I; its own record has a doubt; its sort is unchecked against measurements", "r²SCAN": -3.56, "RPBE": -3.43, "PBEsol": -3.21}, {"member": "bare Ru(0001)", "note": "4f7/2 of Hf in HfI4, bonded to 4 I, and to 3 Ru of the surface; counted from free HfI4's Hf bonded to 4 I; its own record has a doubt; its sort is unchecked against measurements", "r²SCAN": -3.14, "RPBE": -3.02, "PBEsol": -2.78}, {"member": "bare W(110)", "note": "4f7/2 of Hf in HfI4, bonded to 4 I, and to 4 W of the surface; counted from free HfI4's Hf bonded to 4 I; its own record has a doubt; its sort is unchecked against measurements", "r²SCAN": -3.37, "RPBE": -3.29, "PBEsol": -3.11}, {"member": "bare Ir(111)", "note": "4f7/2 of Hf in HfI4, bonded to 4 I, and to 4 Ir of the surface; counted from free HfI4's Hf bonded to 4 I; its own record has a doubt; its sort is unchecked against measurements", "r²SCAN": -2.24, "RPBE": -2.21, "PBEsol": -2.0}], "agreement": {"margin": 0.1, "all methods": {"on_each_member's_sign": {"agree": 6, "disagree": 0}, "on_each_pair's_order": {"agree": 14, "disagree": 0, "too_close_to_tell": 1}}, "RPBE against r²SCAN": {"on_each_member's_sign": {"agree": 6, "disagree": 0}, "on_each_pair's_order": {"agree": 15, "disagree": 0}, "mean_difference": 0.0617, "mean_absolute_difference_as_percent_of_the_mean_size": 2.3, "mean_absolute_difference_in_changes_between_members_as_percent_of_their_mean_size": 11.6}, "PBEsol against r²SCAN": {"on_each_member's_sign": {"agree": 6, "disagree": 0}, "on_each_pair's_order": {"agree": 14, "disagree": 0, "too_close_to_tell": 1}, "mean_difference": 0.285, "mean_absolute_difference_as_percent_of_the_mean_size": 9.7, "mean_absolute_difference_in_changes_between_members_as_percent_of_their_mean_size": 11.4}}}, {"quantity": "I 3d5/2 binding energy from the Fermi level, in eV", "methods_and_checks": ["Plane-wave PAW DFT in VASP 6.6.1, as the difference of total energies with and without a core hole, corrected on a surface for the hole's periodic images. Each functional takes the same structure, which r²SCAN+rVV10 in our DFT code relaxed, mostly from a learned potential's proposal. Each element's binding energies are tied to one measured line, so the functionals' agreement on their size shows little, and it's their changes between members that test them. The runs have a frozen core, and on our test molecules r²SCAN's 2p shifts of Al, Si, P and S were on average 6 to 7% larger than all-electron PySCF's, by up to 0.6 eV, and some metals' were off by as large a share or more. A small shift whose initial- and final-state parts nearly cancel can be off by a larger one. A member with unlike atoms of an element gives the sort that its note names. Unless the quantity names an element, that atom can be of another element from one member to the next, as the one that binds comes first. Outside metals each face has its own zero, its vacuum level, so a change of binding energy between faces includes that of their potentials, and spectra wouldn't show it as it stands. Members can differ in their site and coverage, and their own records have the known errors."], "members": [{"member": "bare Co(0001)", "note": "3d5/2 of I in HfI4, bonded to Hf, and to 3 Co of the surface; its sort is unchecked against measurements", "r²SCAN": 620.02, "RPBE": 620.01, "PBEsol": 620.0}, {"member": "bare Cu(111)", "note": "3d5/2 of I in HfI4, bonded to Hf, and to 3 Cu of the surface; its sort is unchecked against measurements", "r²SCAN": 619.85, "RPBE": 619.9, "PBEsol": 619.87}, {"member": "bare Mo(110)", "note": "3d5/2 of I in HfI4, bonded to Hf, and to 3 Mo of the surface; its own record has a doubt; its sort is unchecked against measurements", "r²SCAN": 620.55, "RPBE": 620.56, "PBEsol": 620.54}, {"member": "bare Ru(0001)", "note": "3d5/2 of I in HfI4, bonded to Hf, and to 3 Ru of the surface; its own record has a doubt; its sort is unchecked against measurements", "r²SCAN": 620.31, "RPBE": 620.34, "PBEsol": 620.33}, {"member": "bare W(110)", "note": "3d5/2 of I in HfI4, bonded to Hf, and to 3 W of the surface; its own record has a doubt; its sort is unchecked against measurements", "r²SCAN": 620.49, "RPBE": 620.51, "PBEsol": 620.49}, {"member": "bare Ir(111)", "note": "3d5/2 of I in HfI4, bonded to Hf, and to 3 Ir of the surface; its own record has a doubt; its sort is unchecked against measurements", "r²SCAN": 619.98, "RPBE": 620.03, "PBEsol": 620.04}], "agreement": {"margin": 0.1, "all methods": {"on_each_member's_sign": {"agree": 6, "disagree": 0}, "on_each_pair's_order": {"agree": 13, "disagree": 0, "too_close_to_tell": 2}}, "RPBE against r²SCAN": {"on_each_member's_sign": {"agree": 6, "disagree": 0}, "on_each_pair's_order": {"agree": 13, "disagree": 0, "too_close_to_tell": 2}, "mean_difference": 0.025, "mean_absolute_difference_as_percent_of_the_mean_size": 0.0, "mean_absolute_difference_in_changes_between_members_as_percent_of_their_mean_size": 8.1}, "PBEsol against r²SCAN": {"on_each_member's_sign": {"agree": 6, "disagree": 0}, "on_each_pair's_order": {"agree": 13, "disagree": 0, "too_close_to_tell": 2}, "mean_difference": 0.0117, "mean_absolute_difference_as_percent_of_the_mean_size": 0.0, "mean_absolute_difference_in_changes_between_members_as_percent_of_their_mean_size": 9.6}}}, {"quantity": "shift from free HfI4's I bonded to Hf, in eV", "methods_and_checks": ["Plane-wave PAW DFT in VASP 6.6.1, as the difference of total energies with and without a core hole, corrected on a surface for the hole's periodic images. Each functional takes the same structure, which r²SCAN+rVV10 in our DFT code relaxed, mostly from a learned potential's proposal. Each element's binding energies are tied to one measured line, so the functionals' agreement on their size shows little, and it's their changes between members that test them. The runs have a frozen core, and on our test molecules r²SCAN's 2p shifts of Al, Si, P and S were on average 6 to 7% larger than all-electron PySCF's, by up to 0.6 eV, and some metals' were off by as large a share or more. A small shift whose initial- and final-state parts nearly cancel can be off by a larger one. A member with unlike atoms of an element gives the sort that its note names. Unless the quantity names an element, that atom can be of another element from one member to the next, as the one that binds comes first. Outside metals each face has its own zero, its vacuum level, so a change of binding energy between faces includes that of their potentials, and spectra wouldn't show it as it stands. Members can differ in their site and coverage, and their own records have the known errors."], "members": [{"member": "bare Co(0001)", "note": "3d5/2 of I in HfI4, bonded to Hf, and to 3 Co of the surface; counted from free HfI4's I bonded to Hf; its sort is unchecked against measurements", "r²SCAN": -1.27, "RPBE": -1.43, "PBEsol": -1.21}, {"member": "bare Cu(111)", "note": "3d5/2 of I in HfI4, bonded to Hf, and to 3 Cu of the surface; counted from free HfI4's I bonded to Hf; its sort is unchecked against measurements", "r²SCAN": -1.6, "RPBE": -1.72, "PBEsol": -1.53}, {"member": "bare Mo(110)", "note": "3d5/2 of I in HfI4, bonded to Hf, and to 3 Mo of the surface; counted from free HfI4's I bonded to Hf; its own record has a doubt; its sort is unchecked against measurements", "r²SCAN": -1.11, "RPBE": -1.22, "PBEsol": -1.04}, {"member": "bare Ru(0001)", "note": "3d5/2 of I in HfI4, bonded to Hf, and to 3 Ru of the surface; counted from free HfI4's I bonded to Hf; its own record has a doubt; its sort is unchecked against measurements", "r²SCAN": -0.94, "RPBE": -1.02, "PBEsol": -0.81}, {"member": "bare W(110)", "note": "3d5/2 of I in HfI4, bonded to Hf, and to 3 W of the surface; counted from free HfI4's I bonded to Hf; its own record has a doubt; its sort is unchecked against measurements", "r²SCAN": -0.89, "RPBE": -1.03, "PBEsol": -0.91}, {"member": "bare Ir(111)", "note": "3d5/2 of I in HfI4, bonded to Hf, and to 3 Ir of the surface; counted from free HfI4's I bonded to Hf; its own record has a doubt; its sort is unchecked against measurements", "r²SCAN": -0.76, "RPBE": -0.84, "PBEsol": -0.64}], "agreement": {"margin": 0.1, "all methods": {"on_each_member's_sign": {"agree": 6, "disagree": 0}, "on_each_pair's_order": {"agree": 14, "disagree": 0, "too_close_to_tell": 1}}, "RPBE against r²SCAN": {"on_each_member's_sign": {"agree": 6, "disagree": 0}, "on_each_pair's_order": {"agree": 14, "disagree": 0, "too_close_to_tell": 1}, "mean_difference": -0.115, "mean_absolute_difference_as_percent_of_the_mean_size": 10.5, "mean_absolute_difference_in_changes_between_members_as_percent_of_their_mean_size": 10.7}, "PBEsol against r²SCAN": {"on_each_member's_sign": {"agree": 6, "disagree": 0}, "on_each_pair's_order": {"agree": 14, "disagree": 0, "too_close_to_tell": 1}, "mean_difference": 0.0717, "mean_absolute_difference_as_percent_of_the_mean_size": 7.2, "mean_absolute_difference_in_changes_between_members_as_percent_of_their_mean_size": 16.9}}}, {"quantity": "shift from the substrate's own line, of a surface atom that the species has changed, in eV", "methods_and_checks": ["Plane-wave PAW DFT in VASP 6.6.1, as the difference of total energies with and without a core hole, corrected on a surface for the hole's periodic images. Each functional takes the same structure, which r²SCAN+rVV10 in our DFT code relaxed, mostly from a learned potential's proposal. Each element's binding energies are tied to one measured line, so the functionals' agreement on their size shows little, and it's their changes between members that test them. The runs have a frozen core, and on our test molecules r²SCAN's 2p shifts of Al, Si, P and S were on average 6 to 7% larger than all-electron PySCF's, by up to 0.6 eV, and some metals' were off by as large a share or more. A small shift whose initial- and final-state parts nearly cancel can be off by a larger one. A member with unlike atoms of an element gives the sort that its note names. Unless the quantity names an element, that atom can be of another element from one member to the next, as the one that binds comes first. Outside metals each face has its own zero, its vacuum level, so a change of binding energy between faces includes that of their potentials, and spectra wouldn't show it as it stands. Members can differ in their site and coverage, and their own records have the known errors."], "members": [{"member": "bare Co(0001)", "note": "2p3/2 of surface Co bonded to 9 Co, and to Hf of the species; its own record has a doubt; its sort is unchecked against measurements", "r²SCAN": 0.11, "RPBE": 0.07, "PBEsol": 0.06}, {"member": "bare Cu(111)", "note": "2p3/2 of surface Cu bonded to 9 Cu, and to Hf of the species; its sort is unchecked against measurements", "r²SCAN": 0.58, "RPBE": 0.56, "PBEsol": 0.55}, {"member": "bare Mo(110)", "note": "3d5/2 of surface Mo bonded to 10 Mo, and to Hf and I of the species; its own record has a doubt; its sort is unchecked against measurements", "r²SCAN": -0.25, "RPBE": -0.25, "PBEsol": -0.25}, {"member": "bare Ru(0001)", "note": "3d5/2 of surface Ru bonded to 9 Ru, and to Hf of the species; its own record has a doubt; its sort is unchecked against measurements", "r²SCAN": -0.55, "RPBE": -0.52, "PBEsol": -0.52}, {"member": "bare W(110)", "note": "4f7/2 of surface W bonded to 10 W, and to Hf and I of the species; its own record has a doubt; its sort is unchecked against measurements", "r²SCAN": -0.34, "RPBE": -0.32, "PBEsol": -0.31}, {"member": "bare Ir(111)", "note": "4f7/2 of surface Ir bonded to 9 Ir, and to Hf of the species; its own record has a doubt; its sort is unchecked against measurements", "r²SCAN": -0.29, "RPBE": -0.3, "PBEsol": -0.3}], "agreement": {"margin": 0.1, "all methods": {"on_each_member's_sign": {"agree": 5, "disagree": 0, "too_close_to_tell": 1}, "on_each_pair's_order": {"agree": 12, "disagree": 0, "too_close_to_tell": 3}}, "RPBE against r²SCAN": {"on_each_member's_sign": {"agree": 5, "disagree": 0, "too_close_to_tell": 1}, "on_each_pair's_order": {"agree": 12, "disagree": 0, "too_close_to_tell": 3}, "mean_difference": -0.00333, "mean_absolute_difference_as_percent_of_the_mean_size": 5.7, "mean_absolute_difference_in_changes_between_members_as_percent_of_their_mean_size": 6.8}, "PBEsol against r²SCAN": {"on_each_member's_sign": {"agree": 5, "disagree": 0, "too_close_to_tell": 1}, "on_each_pair's_order": {"agree": 12, "disagree": 0, "too_close_to_tell": 3}, "mean_difference": -0.005, "mean_absolute_difference_as_percent_of_the_mean_size": 7.1, "mean_absolute_difference_in_changes_between_members_as_percent_of_their_mean_size": 8.4}}}]}